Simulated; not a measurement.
{"material": "amorphous La₅₈Hf₄₂ oxide", "nominal_atomic_percent": {"Hf": 15.5, "La": 21.4, "O": 63.1}, "how_its_cells_were_made": "The learned potential PET-MAD-S 1.6 cooled 6 melts of about 102 atoms (starting temperature 4300 to 4500 K) at 95 to 99 K/ps, with its pressure corrected to DFT's, to 45% of their starting temperature, and then to 300 K in a few ps. VASP, in r²SCAN+rVV10 without spin, then relaxed each glass's atoms and volume at 0 K. Springs kept the hot anions from pairing. So fast a quench leaves more disorder than a real glass has, and the composition may really crystallise or unmix.", "cell": "Number 1 of 6. One cell's values scatter about the glass's.", "atoms_in_the_cell": {"Hf": 16, "La": 22, "O": 65}, "structure": {"method": "A learned potential's quench, last relaxed in r²SCAN+rVV10 by our DFT code.", "cubic_cell_side_angstrom": 11.603, "positions_angstrom": {"Hf": [[8.61, 10.65, 10.11], [8.85, 7.2, 0.39], [2.81, 1.81, 9.29], [3.94, 1.39, 0.88], [5.65, 6.29, 7.23], [8.85, 9.31, 3.78], [2.51, 6.34, 4.96], [2.93, 9.91, 2.79], [6.97, 5.42, 4.5], [5.36, 3.17, 3.0], [3.08, 8.59, 7.34], [10.72, 4.97, 11.47], [5.21, 3.82, 10.04], [10.5, 5.99, 5.21], [6.05, 7.84, 9.9], [11.32, 0.66, 4.02]], "La": [[11.54, 1.46, 11.37], [10.83, 9.83, 0.95], [1.57, 3.6, 3.24], [0.58, 3.0, 6.74], [1.25, 6.92, 1.78], [6.01, 10.08, 1.02], [8.51, 8.5, 7.09], [5.02, 3.01, 6.56], [2.98, 0.3, 5.51], [7.5, 2.05, 0.11], [0.34, 11.03, 8.3], [8.98, 1.05, 6.63], [0.41, 9.08, 5.27], [4.9, 6.32, 1.36], [11.16, 7.47, 9.22], [6.57, 0.39, 4.29], [5.34, 8.58, 4.46], [8.62, 4.64, 8.4], [2.63, 9.72, 10.93], [2.8, 5.98, 9.7], [9.59, 3.54, 2.95], [5.49, 11.3, 8.56]], "O": [[2.1, 4.55, 5.6], [10.46, 10.39, 3.43], [9.76, 7.99, 4.97], [7.23, 9.45, 8.99], [6.88, 7.78, 0.15], [9.5, 11.52, 8.64], [4.51, 7.55, 8.53], [4.71, 4.79, 8.19], [5.65, 4.08, 1.23], [9.42, 8.91, 10.71], [4.48, 8.65, 2.11], [1.47, 9.32, 1.46], [4.4, 10.77, 3.96], [11.08, 4.12, 4.68], [11.47, 1.76, 2.31], [0.28, 4.66, 1.47], [11.03, 7.25, 0.29], [9.85, 3.02, 7.38], [2.82, 7.05, 0.09], [5.07, 4.6, 4.39], [9.14, 5.42, 1.21], [7.18, 3.46, 9.89], [4.97, 9.41, 10.54], [8.94, 5.52, 4.15], [5.21, 5.9, 10.57], [5.15, 2.05, 11.14], [1.47, 10.93, 3.86], [3.14, 3.7, 10.14], [6.85, 4.7, 6.53], [7.03, 9.94, 3.12], [4.15, 7.06, 6.01], [2.67, 8.41, 4.12], [4.84, 2.12, 8.71], [0.77, 1.75, 9.06], [9.11, 8.48, 1.94], [6.55, 1.02, 6.65], [6.86, 7.2, 5.76], [10.09, 6.2, 7.16], [7.14, 6.81, 8.47], [4.6, 9.88, 6.78], [2.71, 1.99, 7.2], [7.3, 3.44, 3.59], [8.13, 10.22, 5.51], [2.86, 5.73, 3.01], [11.22, 0.31, 6.12], [9.44, 0.07, 0.11], [0.44, 5.38, 9.93], [2.31, 1.36, 11.35], [1.63, 7.39, 6.56], [1.93, 8.42, 9.07], [9.41, 1.41, 4.25], [5.98, 1.25, 2.0], [1.89, 10.13, 6.72], [3.78, 11.03, 1.17], [1.24, 1.86, 4.75], [9.92, 3.14, 11.34], [0.51, 6.75, 4.23], [6.93, 11.59, 10.68], [3.18, 11.41, 9.18], [0.38, 10.68, 10.67], [9.35, 6.09, 10.22], [6.35, 6.77, 3.18], [4.78, 1.84, 4.57], [3.44, 2.63, 2.3], [10.76, 9.07, 7.54]]}}, "density": {"method": "The volume that VASP's r²SCAN+rVV10 gave after the learned potential's quench.", "known_error": "It was 4% from the measured density (root mean square) in 45 oxide glasses and dense films.", "g_per_cm3": 7.39}, "thermal_conductivity": {"method": "Calculated by the harmonic theory of Allen and Feldman, in r²SCAN+rVV10 without spin, by our plane-wave PAW DFT code. That relaxed the cell's atoms again at its volume, to 0.003 eV/Å, and found its force constants by perturbation theory, at 500 eV and Γ. They were interpolated to 4×4×4 wavevectors, with the long-ranged forces of the Born charges. A mode's diffusivity sums its couplings to the others by the heat flux, and we gave that sum's delta function a Gaussian's standard deviation of 0.89 meV, which is four spacings of the lower half of the modes. The modes have Bose–Einstein statistics, and the structure is frozen at every temperature. Anharmonicity, the long free paths of sound waves, any electrons' heat and a film's interfaces are left out.", "known_error": "It usually reads low, and it failed its check on films. For about 55 bulk oxide glasses at room temperature, it gave a median 0.8 of the measured value, and 0.65 to 1.1 for eight in ten. About a quarter of those were measured as diffusivities, which we multiplied by our own heat capacities. For 19 oxide and nitride films the median was 0.8 too, but that range was 0.5 to 1.6, and it predicted the changes between one laboratory's films no better than assuming none. In–Zn and In–Ga–Zn oxides read 0.45 to 0.75, and no oxide of Hf or Zr could be checked. Other temperatures are nearly unchecked, and the cold values can be much lower still, as Si₃N₄'s was at 100 K.", "cautions": ["Some of these results are doubtful; see the notes after them."], "at_300_k_w_per_m_k": 0.743, "along_x_y_and_z_at_300_k_w_per_m_k": [0.692, 0.715, 0.824], "by_temperature_w_per_m_k": {"100 K": 0.42, "150 K": 0.551, "200 K": 0.642, "250 K": 0.702, "300 K": 0.743, "400 K": 0.792, "500 K": 0.819, "600 K": 0.834}, "notes_on_the_results": {"cautions": ["In this cell, the Bragg reflections are near or over our limit for a glass, so there may be some crystalline order.", "In this cell, some interpolated modes away from Γ are imaginary, and are left out.", "In this cell, halving or doubling the Gaussian changes the value at 100 K by 17%."]}}, "dielectric_response": {"method": "Perturbation theory in r²SCAN+rVV10 by our DFT code, on a shifted 2×2×2 mesh, with the ions' part from the harmonic modes at Γ. One soft mode can dominate that part in a cell.", "known_error": "These weren't themselves checked against measurements. In 356 oxide cells both constants were a median 2% above those of a method in VASP, whose static constant erred by about 25% against measured oxides. That one was 1.6 to 1.8 times too high for five of nine films with much La or Zr, and only 0.4 to 0.6 of the four highest measured constants, those of Nb₂O₅, SrTa₂O₆, LaLuO₃ and a bismuth borate.", "electronic_dielectric_constant": 4.22, "static_dielectric_constant": 23.5, "mean_born_charges_e": {"Hf": 4.75, "La": 4.14, "O": -2.57}}, "run_times": ["r²SCAN+rVV10 relaxation, perturbation theory with a field and Allen–Feldman sums in our DFT code (103 atoms): 976 s on 16 vCPUs (AMD EPYC)."]}